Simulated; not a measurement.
{"formula": "Ca5Mg4Ga", "space_group": "P4/mmm", "property": "plasma frequency and Fermi velocity", "method": {"name": "r²SCAN", "program": "The DFT code and BoltzTraP2 26.3.1", "known_error": "In our tests on 28 metals, its plasma frequencies missed the measured ones by 13% in the median and were mostly too high, most of all in the magnets Fe and FeSn, at 1.7 and 2.6 times the measured."}, "notes": ["BoltzTraP2 interpolated the bands from 1197 irreducible k-points. The sums over the Fermi surface are at 300 K, without spin–orbit coupling. The plasma frequency is Drude's, unscreened. All electrons are taken to have one mean free path λ, which isn't calculated. Correlations that make electrons heavier are left out."], "values": {"plasma_frequency_eV": 4.85, "rms_fermi_velocity_1e5_m_per_s": 6.1, "resistivity_times_mean_free_path_1e-16_ohm_m2": 13.8, "lowest_plasma_frequency_eV": 4.49, "highest_plasma_frequency_eV": 5.02, "resistivity_times_mean_free_path_along_best_axis_1e-16_ohm_m2": 13.1, "resistivity_times_mean_free_path_along_worst_axis_1e-16_ohm_m2": 15.4}, "structure": {"cell": {"a": 3.86, "c": 19.939}, "sites": [["Ca", "1a", 0, 0, 0], ["Ca", "2g", 0, 0, 0.207], ["Ca", "2g", 0, 0, 0.4142], ["Mg", "2h", 0.5, 0.5, 0.1036], ["Mg", "2h", 0.5, 0.5, 0.3098], ["Ga", "1d", 0.5, 0.5, 0.5]], "relaxed_in": "r²SCAN", "starting_structure": "a calculated one from the Alexandria database"}, "ground_state": {"method": "r²SCAN", "program": "dft", "energy_above_hull_meV_per_atom": 48, "magnetic_order": "none"}, "notes_on_the_results": {"notes": ["The plasma frequency is 5.02 eV in the ab plane and 4.49 along c, with a root mean square of 4.85. On their own k-mesh, these sums have 0.72 states per eV and atom at the Fermi level.", "The resistivity times λ is 13.1 × 10⁻¹⁶ Ω m² in the ab plane and 15.4 along c, with a harmonic mean of 13.8."]}, "run_times": {"this_property": ["r²SCAN single point with band energies (10 atoms, 144 k-points, bands at 44 k-points): 16 s on 4 vCPUs (AMD EPYC).", "r²SCAN single point with band energies, 8 runs (10 atoms, 144 k-points): from 9 s (bands at 84 k-points) to 26 s (bands at 1,197 k-points) on 16 vCPUs (AMD EPYC), summing to 2.1 min.", "BoltzTraP2, band interpolation and Boltzmann transport, 5 runs (10 atoms, 9 bands): from 7 s (44 irreducible k-points) to 26 s (1,197 irreducible k-points) on 4 vCPUs (Intel Xeon), summing to 72 s.", "Together these used 40 vCPU-minutes."]}}